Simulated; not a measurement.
{"formula": "SrCu2AlSi", "space_group": "Imm2", "property": "relaxed structure and formation energy", "method": {"name": "r²SCAN", "program": "dft", "known_error": "On alloys and other crystals with few anions or none in our tests, it missed measured formation enthalpies by 0.05 eV per atom and volumes by 1.5% on average. Its competing phases and elements may have used any of our builds. Put on one zero, their energies agreed within 0.13 meV per atom in nine of ten, but about one magnetic run in fifty ended in another state."}, "notes": ["A learned potential took the relaxation's first steps, and DFT finished it. No distortion of lower symmetry was looked for, except any that an order of spins or orbitals brings, so the crystal may be unstable against one.", "The hull is built from a list of measured and predicted phases of these elements, in the same method. Most of those were relaxed by a learned potential and then loosely by DFT, which in a few left the potential's cell as it was.", "In our tests the cohesive energies of 22 transition metals missed by 0.4 eV per atom on average, and a compound carries its elements' errors in proportion.", "The states at the Fermi level are averaged over about 0.1 eV.", "A label such as Cu1 counts that element's sites, in the structure's order.", "The formation energy is relative to fcc Sr (ferromagnetic in r²SCAN, unlike the real metal; the moments lower that metal by about 8 meV per Sr atom), fcc Cu, fcc Al and diamond Si.", "Our list of phases has no other structure of this formula, so none was compared."], "values": {"formation_energy_eV_per_atom": -0.289, "energy_above_hull_meV_per_atom": 112, "cohesive_energy_eV_per_atom": 3.86, "band_gap_eV": 0.0, "states_at_fermi_level_per_eV_per_atom": 0.37, "unenhanced_sommerfeld_coefficient_mJ_per_K2_per_mol_of_atoms": 0.87, "density_g_per_cm3": 4.92, "volume_Å3_per_atom": 18.22, "magnetic_order": "none", "dimensions_of_bonding": 3, "is_polar": true, "nearest_neighbours_Å": {"Cu–Si": 2.44, "Cu–Al": 2.51, "Sr–Cu": 3.17}, "neighbours": {"Sr": "8 Cu (4 at 3.17, 2 at 3.27 and 2 at 3.46 Å), 4 Si at 3.19 Å and 4 Al (2 at 3.32 and 2 at 3.41 Å)", "Cu1": "1 Si at 2.44 Å, 2 Al at 2.51 Å, 2 Cu at 2.60 Å and 4 Sr at 3.17 Å", "Cu2": "2 Si at 2.44 Å, 2 Cu at 2.60 Å, 4 Al at 2.94 Å and 4 Sr (2 at 3.27 and 2 at 3.46 Å)", "Al": "6 Cu (2 at 2.51 and 4 at 2.94 Å), 2 Si at 2.53 Å and 4 Sr (2 at 3.32 and 2 at 3.41 Å) [distorted cuboctahedron]", "Si": "3 Cu at 2.44 Å, 2 Al at 2.53 Å and 4 Sr at 3.19 Å"}, "lowest_mixture_of_other_formulas": [{"formula": "SrCu7Al6", "space_group": "Cmcm", "share_of_atoms": 0.467, "formation_energy_eV_per_atom": -0.351, "structure_is_by_analogy": true}, {"formula": "Sr2Cu3Si2", "space_group": "R-3m", "share_of_atoms": 0.303, "formation_energy_eV_per_atom": -0.369, "structure_is_from": "our own calculations"}, {"formula": "Sr2CuSi3", "space_group": "Fmmm", "share_of_atoms": 0.22, "formation_energy_eV_per_atom": -0.549, "structure_is_from": "OQMD"}, {"formula": "Sr2Si", "space_group": "Pnma", "share_of_atoms": 0.01, "formation_energy_eV_per_atom": -0.463, "structure_is_from": "the Materials Project"}], "energy_above_that_mixture_meV_per_atom": 112}, "structure": {"cell": {"a": 4.137, "b": 4.159, "c": 10.589}, "sites": [["Sr", "2a", 0, 0, 0], ["Cu", "2a", 0, 0, 0.3871], ["Cu", "2b", 0, 0.5, 0.7388], ["Al", "2b", 0, 0.5, 0.255], ["Si", "2a", 0, 0, 0.6178]], "relaxed_in": "r²SCAN", "before_relaxation": {"source": "a calculated one from the Alexandria database", "space_group": "Imm2", "cell": {"a": 4.143, "b": 4.17, "c": 10.731}, "sites": [["Sr", "2a", 0, 0, 0], ["Cu", "2a", 0, 0, 0.3876], ["Cu", "2b", 0, 0.5, 0.7376], ["Al", "2b", 0, 0.5, 0.2538], ["Si", "2a", 0, 0, 0.6162]]}}, "notes_on_the_results": {"notes": ["No lower state came from starting with parallel spins."]}, "run_times": {"relaxation_and_ground_state": ["The learned potential PET-MAD, first guess at the structure, which DFT may not use (5 atoms): 17 s on 4 vCPUs (AMD EPYC).", "r²SCAN single point, 5 runs (5 atoms): from 10 s (432 k-points, light settings) to 20 s (960 k-points) on 4 vCPUs (Intel Xeon), summing to 70 s.", "r²SCAN relaxation (5 atoms, 400 k-points, 5 steps): 18 s on 4 vCPUs (Intel Xeon).", "r²SCAN relaxation (5 atoms, 960 k-points, 4 steps): 7 s on 16 vCPUs (AMD EPYC).", "r²SCAN single point with band energies (5 atoms, 480 k-points, bands at 363 k-points): 28 s on 4 vCPUs (Intel Xeon).", "Together these used 11 vCPU-minutes."]}}